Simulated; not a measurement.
{"formula": "Rb2CoF6", "space_group": "Fm-3m", "property": "band gap and magnetic moments under pressure", "method": {"name": "r²SCAN+U (U = 2.3 eV on Co), from cells of slightly less and more volume with the shape and atoms relaxed, at 0 K", "program": "dft", "known_error": "In our tests of r²SCAN on nine mostly stiff crystals without moments, the gap's dE/d ln V was on average 1.0 eV from the measured one and its dE/dP 7 meV per GPa, though a soft crystal's error per GPa can be many times that, and those tests say nothing of a magnet's slopes."}, "notes": ["The remaining notes are on the crystal's structure and ground state.", "In our tests on five chlorides and bromides, the gap in r²SCAN with a U was up to 1.5 eV too narrow. We have tested no fluoride, whose gap may be several eV too narrow.", "r²SCAN+U can choose the wrong magnetic order, or give one to a crystal that really has none.", "With a U, an order of the d orbitals can distort a crystal far more than it really does."], "caution": "Some of these results are doubtful; see the notes after them.", "structure": {"cell": {"a": 8.422}, "sites": [["Rb", "8c", 0.25, 0.25, 0.25], ["Co", "4a", 0, 0, 0], ["F", "24e", 0.2125, 0, 0]], "relaxed_in": "r²SCAN+U (U = 2.3 eV on Co)", "starting_structure": "a calculated one from the Materials Project"}, "values": {"gap_slope_with_pressure_meV_per_GPa": -23.7, "gap_slope_with_log_volume_eV": 0.52, "least_direct_gap_slope_with_log_volume_eV": 0.46, "log_moment_slope_with_log_volume": 0.09, "hydrostatic_bulk_modulus_GPa": 21.9}, "ground_state": {"method": "r²SCAN+U", "program": "dft", "energy_above_hull_meV_per_atom": 0, "band_gap_eV": 2.37, "magnetic_order": "ferromagnetic", "kind_of_order_is_decided_in_this_method": false}, "notes_on_the_results": {"notes": ["With 2% less and more volume (steps of 0.02 in ln V), and the shape and atoms relaxed, in the same magnetic order, the pressure changes by +0.46 and −0.41 GPa, which is a bulk modulus of 21.9 GPa.", "The r²SCAN+U gap changes by −11 meV when squeezed and by +10 meV when stretched, so dE/d ln V is 0.52 eV and dE/dP is −23.7 meV per GPa.", "The least direct gap changes by −9 meV when squeezed and by +9 meV when stretched, so its dE/d ln V is 0.46 eV and its dE/dP is −20.9 meV per GPa.", "The integral of the spin density's size, which is 0.15 μB per atom, changes by −0.18% when squeezed and by +0.17% when stretched, so d ln m/d ln V is 0.09. The net moment doesn't change.", "A slope of under 1 eV in the volume is within the method's error, so even its sign is unsure.", "The remaining notes are on the crystal's structure and ground state.", "The crystal's relaxation began in space group I4/mmm with 9 atoms in the primitive cell, and ended within 0.03 Å of the higher symmetry of space group Fm-3m.", "The magnetic order is undecided, since the lowest states are too close to rank with confidence."]}, "run_times": {"this_property": ["r²SCAN+U relaxation in a fixed cell, 5 runs (9 atoms, 7×7×7 k-mesh, spin-polarised): from 9 s (1 step) to 28 s (4 steps) on 16 vCPUs (AMD EPYC), summing to 73 s.", "r²SCAN+U single point with band energies, 3 runs (9 atoms, 7×7×7 k-mesh, bands at 37 k-points, spin-polarised): 10 to 11 s each on 16 vCPUs (AMD EPYC), summing to 31 s.", "Together these used 28 vCPU-minutes."]}}